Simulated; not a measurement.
{"formula": "K3NaSn3Se8", "space_group": "P4/nbm", "property": "effective masses", "method": {"name": "r²SCAN+rVV10 without spin–orbit coupling or phonons, as the bare bands' conductivity masses, averaged over each edge's carriers at 300 K", "program": "The DFT code and BoltzTraP2 26.3.1", "known_error": "In our tests against HSE06 with spin–orbit coupling, r²SCAN's mean masses were 8% off for the electrons of 12 semiconductors and 13% off for the holes of nine, which were mostly too light."}, "notes": ["A carrier's mass is the harmonic mean over directions.", "The distance to the next band is the least at one k-point, among the states within 0.1 eV of the edge.", "Spin–orbit coupling on its heavy atoms can change the masses markedly.", "The remaining notes are on the crystal's structure and ground state.", "The gap in r²SCAN+rVV10 is typically 20 to 30% too narrow, by our tests."], "caution": "Some of these results are doubtful; see the notes after them.", "values": {"electron_mass_mₑ": 0.48, "electron_masses_by_direction_mₑ": {"in the ab plane": 0.64, "along c": 0.32}, "electron_density_of_states_mass_mₑ": 0.48, "effective_density_of_conduction_states_at_300_K_per_cm3": 8.5e+18, "conduction_bottom_at": "Γ", "distance_to_the_next_conduction_band_eV": 0.0, "hole_mass_mₑ": 1.8, "hole_masses_by_direction_mₑ": {"in the ab plane": 1.2, "along c": 34}, "hole_density_of_states_mass_mₑ": 5.6, "effective_density_of_valence_states_at_300_K_per_cm3": 3.3e+20, "valence_top_at": "Γ", "distance_to_the_next_valence_band_eV": 0.0}, "structure": {"origin_choice": 2, "cell": {"a": 8.1, "c": 13.712}, "sites": [["K", "2a", 0.25, 0.25, 0], ["K", "4g", 0.25, 0.25, 0.2743], ["Na", "2c", 0.75, 0.25, 0], ["Sn", "2d", 0.75, 0.25, 0.5], ["Sn", "4h", 0.75, 0.25, 0.2445], ["Se", "8m", 0.0671, 0.9329, 0.145], ["Se", "8m", 0.0837, 0.9163, 0.6232]], "relaxed_in": "r²SCAN+rVV10", "starting_structure": "a measured one from the Crystallography Open Database"}, "ground_state": {"method": "r²SCAN+rVV10", "program": "dft", "energy_above_hull_meV_per_atom": 0, "magnetic_order": "none"}, "notes_on_the_results": {"notes": ["With spin–orbit coupling the valence top is at Z, so the holes' masses may differ from these."]}, "run_times": {"this_property": ["r²SCAN+rVV10 single point with band energies, 6 runs (30 atoms, 18 k-points): from 18 s (bands at 12 k-points) to 2.3 min (bands at 320 k-points) on 16 vCPUs (AMD EPYC), summing to 8.2 min.", "r²SCAN+rVV10 single point with band energies (30 atoms, 18 k-points, bands at 1 k-point): 26 s on 4 vCPUs (AMD EPYC).", "BoltzTraP2, band interpolation and Boltzmann transport (30 atoms, 11 bands, 565 irreducible k-points): 17 s on 4 vCPUs (AMD EPYC).", "Together these used 2.2 vCPU-hours."]}}